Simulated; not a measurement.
{"title": "On bare MgO(100), one Mg atom takes 2 acac", "sort": "removal by an acid", "process": "A model of a step in thermal atomic layer etching. Materials and reagents are varied systematically, so this pair needn't be a known or workable etch.", "surface": "bare MgO(100). The reacting atom is one of the top Mg atoms, chosen for its low coordination. It starts with 5 O as neighbours.", "notation": "Each energy is that of its equation's right side less the left, so it's negative where energy is released. What isn't in square brackets is a gas. acac is acetylacetonate.", "series": [{"series": "On oxides, a metal atom takes 2 acac", "what_changes": "the surface", "here": "bare MgO(100)"}, {"series": "On the (100) face of a rock-salt oxide, a metal atom takes 2 acac", "what_changes": "the compound", "here": "MgO"}, {"series": "On bare MgO(100), one Mg atom takes 2 of an anionic ligand", "what_changes": "the ligand", "here": "acac"}, {"series": "On bare MgO(100), one Mg atom takes one acac after another", "what_changes": "their number", "here": 2}, {"series": "On oxides, a metal atom takes as many acac as its valence", "what_changes": "the surface", "here": "bare MgO(100)"}], "method": {"slab": "The slab was cut from the bulk crystal, with 3 planes, of which the lowest is held. Its back is bare and relaxed. For this record DFT relaxed all but the 32 held atoms of the slab's 96 (Mg₄₈O₄₈), in a periodic cell of 11.87 by 11.87 Å at 90° (1.41 nm²) that is 25 Å high.", "dft": "Plane-wave PAW DFT in our DFT code, with a cutoff of 570 eV (around which the plane waves fade out), the Γ point alone, Gaussian smearing of 0.02 eV and a dipole correction. Each gas is one molecule in a box, at the same cutoff. Structures were converged on r²SCAN+rVV10's own forces, to 0.03 eV/Å unless a doubt says otherwise, by our optimiser, in which a learned potential only chooses the next point. Each energy is then a single point with a search for lower electronic states, magnetic ones included. The values in HSE06-D3(BJ), rev-vdW-DF2, RPBE and ωB97M-V are such single points on r²SCAN+rVV10's structures, and not those methods' own minima or saddles. RPBE has no dispersion term, so can put a state that dispersion binds, as it does a large adsorbed molecule, far too high.", "search": "Each changed surface was searched with the potential PET-MAD-S 1.6, learned from r²SCAN without spin, with D3(BJ) added, in 432 to 528 relaxations from random starts, short hot dynamics, ligands placed anew, hops of anions and hops of protons. Only forms in which every ligand is whole and bonded to the reacting atom, and no other metal atom has moved by over 1.6 Å, were counted. Those counts include a deeper search, from new starts and with more moves of anions, for the surface with 1 acac on its Mg atom and 1 H on its O atoms, the surface with 2 acac on its Mg atom and 2 H on its O atoms and the surface without its Mg atom and with 2 H in its place. The vacancy was also searched without the limit on moves, which gained 0.1 eV at most. More starts were then made from these states' forms and their relatives' (with other ligands, or more or fewer, on this slab or a like one), and most were first relaxed and ranked with a second learned potential. Such a start led DFT to the given form of [the surface with 2 acac on its Mg atom and 2 H on its O atoms]. This record's counts and times leave out that ranking, and the starts that weren't kept. Molecules' shapes and spins were searched with the learned potential OrbMol-v2. DFT relaxed the lowest one or few of each, and its own lowest is given. A lower form may exist.", "crystal": "The bulk crystal is MgO in the space group Fm-3m, relaxed in r²SCAN+rVV10, with a 8×8×8 mesh of k-points."}, "known_errors": ["This sort missed our check against whether acetylacetone etches oxide powders continuously, a little or not at all, which tests only an order. Over 9 cases, the energy of an atom's whole removal from one flat face in r²SCAN+rVV10 put 7 of 20 like pairs (35%) in the measured order, where the mark was 75% and chance gives 50%. So these energies alone don't tell which oxides an acid etches. No other acid was tested. Split afterwards, 4 of 6 pairs of one valence were right, but only 3 of the other 14. The likely reason is that these energies lack the entropy of the gas that is used up, and so favour a metal that takes more ligands.", "A search with twice the effort and another seed led DFT to a form of one of the changed surfaces over 0.1 eV lower in 11 of 46 repeated cases (by up to 1.33 eV). Those repeats were made without any deeper search. On halides, slabs with 1.5 to 2.1 times the atoms changed 12 cases' energies by 0.076 eV on average (2.1% of their mean size), and by at most 0.22. VASP, on the same structures and where it found the same total moments, changed 26 cases' energies by 0.035 eV on average (1.3% of their mean size), and by at most 0.18. A finer k-mesh changed 24 cases' energies by 0.007 eV on average (0.2% of their mean size), and by at most 0.08.", "With two or more ligands on the atom, one search alone can miss a far lower form. ", "Molecules and crystals passed our check of the changes between like cases, against measured or tabulated enthalpies, which include the vibrations that these energies lack. r²SCAN+rVV10's mean errors, with their shares of the enthalpies' mean size, were 0.17 eV (5%) for 19 sublimations of halides, 0.10 eV (9%) for 13 gaseous dimers and adducts, 0.31 eV (33%) for 9 gas reactions that each exchange two to four F for Cl (half of it from InF₃ alone) and 0.33 eV (35%) for 4 reactions that form gaseous acetylacetonates. In the first two groups its values mostly lie above the enthalpies. On r²SCAN+rVV10's structures the four shares were 4, 8, 50 and 52% in HSE06-D3(BJ); 11, 10, 39 and 46% in rev-vdW-DF2; 43, 42, 41 and 53% in RPBE; 4, 5, 35 and 24% in ωB97M-V.", "Energies are electronic ones, extrapolated to no smearing, with no zero-point, thermal or entropy terms and no spin–orbit coupling. They hold for this slab and coverage, and the slab's size wasn't varied for this case.", "These are differences between minima. No barrier was calculated, nor any decomposition of the ligands, and each gas is the one written molecule, though some would condense or form larger ones."], "values": [{"quantity": "energy to take up the last ligand from its acid", "definition": "[the surface with 1 acac on its Mg atom and 1 H on its O atoms] + Hacac → [the surface with 2 acac on its Mg atom and 2 H on its O atoms]", "eV": {"r²SCAN+rVV10": -1.39, "HSE06-D3(BJ)": -1.41, "rev-vdW-DF2": -1.11, "RPBE": 0.02, "ωB97M-V": -1.43}, "agreement": "The 4 methods with dispersion agree on the sign, and span 0.32 eV, or 23% of r²SCAN+rVV10's value."}, {"quantity": "energy for the atom to leave with its ligands", "definition": "[the surface with 2 acac on its Mg atom and 2 H on its O atoms] → [the surface without its Mg atom and with 2 H in its place] + Mg(acac)₂", "eV": {"r²SCAN+rVV10": 2.73, "HSE06-D3(BJ)": 3.17, "rev-vdW-DF2": 2.23, "RPBE": 0.2, "ωB97M-V": 2.77}, "agreement": "The 4 methods with dispersion agree on the sign, and span 0.94 eV, or 34% of r²SCAN+rVV10's value. RPBE, without dispersion, has the same sign as r²SCAN+rVV10."}, {"quantity": "energy of the whole removal from this site", "definition": "[the starting surface] + 2 Hacac → [the surface without its Mg atom and with 2 H in its place] + Mg(acac)₂", "eV": {"r²SCAN+rVV10": -0.11, "HSE06-D3(BJ)": 0.18, "rev-vdW-DF2": -0.03, "RPBE": -0.06, "ωB97M-V": -0.14}, "agreement": "The 4 methods with dispersion disagree on the sign, and span 0.32 eV, at least twice the size of r²SCAN+rVV10's value. RPBE, without dispersion, has the same sign as r²SCAN+rVV10."}, {"quantity": "energy of the whole removal from the bulk crystal", "definition": "[one Mg atom's share of the bulk crystal] + 2 Hacac → Mg(acac)₂ + H₂O", "eV": {"r²SCAN+rVV10": 0.34, "HSE06-D3(BJ)": 0.54, "rev-vdW-DF2": 0.23, "RPBE": -0.28, "ωB97M-V": 0.25}, "agreement": "The 4 methods with dispersion agree on the sign, and span 0.31 eV, or 91% of r²SCAN+rVV10's value. RPBE, without dispersion, has the opposite sign to r²SCAN+rVV10."}], "notes": ["In the search for the surface with 2 acac on its Mg atom and 2 H on its O atoms, the learned potential met a form 0.22 eV below the given one, in which a ligand was no longer bonded to the reacting atom, and which DFT didn't calculate. That form was passed over, so the state may be metastable.", "With 2 acac, the Mg atom has moved 2.9 Å from its site, and is already partly removed."], "states": {"about": "All of these are r²SCAN+rVV10's, unless a key names another method. An atom's number is its place in the cell, and a bonded neighbour is any atom within about 1.3 times the sum of the covalent radii. A slab's gap and edges are those of the whole thin slab at its k-points, surface states and underside included, so they aren't the material's own. Where a molecule has no bound empty level, its LUMO is a state of its box. The dipole is the whole cell's, and is positive where its positive end is on top. Numbers differ from state to state. Positions are those of the reacting atom, its ligands and their bonded neighbours, or of the atoms around a vacancy, with the vacuum along +z.", "each": [{"state": "the starting surface", "formula": "Mg₄₈O₄₈", "bonded_neighbours_Å": {"Mg74": "O58 2.08, O90 2.10, O89 2.10, O85 2.10, O86 2.10"}, "bonds_that_tie_it_to_the_surface_Å": {"Mg74": [2.08, 2.1, 2.1, 2.1, 2.1]}, "bader_charges_e": {"Mg74": 1.74}, "gap_eV": {"r²SCAN+rVV10": 4.09, "HSE06-D3(BJ)": 4.89}, "band_edges_from_the_vacuum_eV": {"r²SCAN+rVV10": {"highest_filled": -5.45, "lowest_empty": -1.36}, "HSE06-D3(BJ)": {"highest_filled": -6.1, "lowest_empty": -1.22}}, "dipole_e_Å": 0.0, "positions_Å": "O58 5.91 2.96 8.12; Mg74 5.91 2.96 10.20; O85 4.43 1.48 10.24; O86 4.43 4.44 10.24; O89 7.40 1.48 10.24; O90 7.40 4.44 10.24"}, {"state": "the surface with 1 acac on its Mg atom and 1 H on its O atoms", "formula": "Mg₄₈C₅H₈O₅₀", "other_starts_relaxed_by_dft_lie_higher_by_eV": [0.26], "bonded_neighbours_Å": {"Mg74": "O90 2.03, O104 2.03, O86 2.12, O89 2.13, O58 2.20, O85 2.29", "H97": "O85 0.98"}, "bonds_that_tie_it_to_the_surface_Å": {"Mg74": [2.03, 2.12, 2.13, 2.2, 2.29]}, "ligands'_bonds_to_metal_atoms_Å": ["acac: O98–Mg73 2.03, O104–Mg74 2.03"], "rise_from_its_starting_place_Å": 0.15, "bader_charges_e": {"Mg74": 1.75, "O98": -1.32, "O104": -1.32, "sum over the ligands": -0.92}, "gap_eV": {"r²SCAN+rVV10": 3.71, "HSE06-D3(BJ)": 4.58}, "dipole_e_Å": -0.09}, {"state": "the surface with 2 acac on its Mg atom and 2 H on its O atoms", "formula": "Mg₄₈C₁₀H₁₆O₅₂", "other_starts_relaxed_by_dft_lie_higher_by_eV": [0.06, 0.07, 0.24, 0.26], "bonded_neighbours_Å": {"Mg74": "O89 1.94, O105 1.98, O99 2.01, O113 2.02, O119 2.03", "H97": "O85 0.97", "H98": "O90 0.97"}, "bonds_that_tie_it_to_the_surface_Å": {"Mg74": [1.94]}, "ligands'_bonds_to_metal_atoms_Å": ["acac: O99–Mg73 2.24, O99–Mg74 2.01, O105–Mg74 1.98", "acac: O113–Mg74 2.02, O113–Mg78 2.22, O119–Mg74 2.03, O119–Mg77 2.35"], "rise_from_its_starting_place_Å": 2.07, "bader_charges_e": {"Mg74": 1.75, "O99": -1.36, "O105": -1.31, "O113": -1.35, "O119": -1.34, "sum over the ligands": -1.9}, "gap_eV": {"r²SCAN+rVV10": 2.73, "HSE06-D3(BJ)": 3.81}, "band_edges_from_the_vacuum_eV": {"r²SCAN+rVV10": {"highest_filled": -4.8, "lowest_empty": -2.07}, "HSE06-D3(BJ)": {"highest_filled": -5.5, "lowest_empty": -1.69}}, "dipole_e_Å": 0.44, "positions_Å": "Mg73 5.96 -0.12 10.29; Mg74 7.38 1.53 12.27; Mg77 8.94 -0.08 10.28; Mg78 8.99 2.92 10.27; O85 4.39 1.46 10.23; O89 7.49 1.38 10.34; O90 7.44 4.51 10.28; H97 5.05 2.11 10.50; H98 6.84 3.94 10.78; O99 5.90 0.20 12.50; C100 4.82 0.34 13.18; C101 4.07 -0.92 13.50; C102 4.32 1.57 13.60; C103 4.94 2.81 13.34; C104 4.22 4.09 13.65; O105 6.09 2.93 12.83; H106 3.95 -1.48 12.56; H107 3.11 -0.74 13.98; H108 4.69 -1.54 14.15; H109 3.37 1.58 14.12; H110 4.86 4.74 14.24; H111 3.27 3.93 14.16; H112 4.05 4.58 12.68; O113 8.87 2.89 12.48; C114 9.91 2.78 13.21; C115 10.59 4.06 13.57; C116 10.42 1.55 13.66; C117 9.90 0.30 13.28; C118 10.64 -0.95 13.63; O119 8.82 0.15 12.62; H120 11.51 3.91 14.15; H121 9.90 4.68 14.14; H122 10.81 4.58 12.64; H123 11.32 1.57 14.26; H124 11.57 -0.77 14.16; H125 10.83 -1.49 12.69; H126 9.99 -1.59 14.23"}, {"state": "Hacac", "formula": "C₅H₈O₂", "bonded_neighbours_Å": {"H1": "O8 1.03"}, "bader_charges_e": {"H1": 0.65, "O8": -1.2}}, {"state": "the surface without its Mg atom and with 2 H in its place", "formula": "Mg₄₇H₂O₄₈", "other_starts_relaxed_by_dft_lie_higher_by_eV": [0.28], "bonded_neighbours_Å": {"H96": "O84 0.97", "H97": "O89 0.97", "O89": "H97 0.97, Mg78 2.12, Mg42 2.19, Mg74 2.20, Mg77 2.20", "O84": "H96 0.97, Mg69 2.12, Mg37 2.19, Mg70 2.20, Mg73 2.20", "O58": "Mg10 2.01, Mg42 2.04, Mg37 2.04, Mg38 2.06, Mg41 2.06", "O88": "Mg76 2.01, Mg73 2.05, Mg77 2.05, Mg41 2.10", "O85": "Mg71 2.01, Mg70 2.05, Mg74 2.05, Mg38 2.10"}, "gap_eV": {"r²SCAN+rVV10": 3.96, "HSE06-D3(BJ)": 4.78}, "dipole_e_Å": 0.04, "positions_Å": "O58 5.91 2.96 8.05; O84 4.41 1.46 10.28; O85 4.33 4.55 10.27; O88 7.50 1.37 10.27; O89 7.42 4.46 10.28; H96 5.07 2.12 10.54; H97 6.75 3.80 10.54"}, {"state": "Mg(acac)₂", "formula": "MgC₁₀H₁₄O₄", "bonded_neighbours_Å": {"Mg1": "O16 1.94, O8 1.94, O2 1.94, O22 1.94"}, "bader_charges_e": {"Mg1": 1.77, "O2": -1.32, "O8": -1.32, "O16": -1.32, "O22": -1.32}, "homo_lumo_gap_eV": {"r²SCAN+rVV10": 3.78, "HSE06-D3(BJ)": 4.59}, "positions_Å": "Mg1 8.90 10.74 9.67; O2 10.53 11.62 10.24; C3 10.73 12.88 10.27; C4 12.08 13.31 10.77; C5 9.80 13.85 9.88; C6 8.51 13.57 9.39; C7 7.61 14.72 9.01; O8 8.02 12.41 9.25; H9 12.21 14.39 10.76; H10 12.85 12.85 10.15; H11 12.22 12.93 11.78; H12 10.10 14.88 9.95; H13 7.32 14.60 7.96; H14 8.08 15.69 9.15; H15 6.69 14.66 9.60; O16 9.04 9.39 8.28; C17 8.64 8.19 8.37; C18 8.86 7.34 7.15; C19 8.02 7.63 9.49; C20 7.75 8.31 10.69; C21 7.08 7.58 11.82; O22 8.03 9.53 10.91; H23 8.37 7.81 6.29; H24 8.50 6.32 7.27; H25 9.93 7.32 6.93; H26 7.73 6.59 9.44; H27 6.88 6.54 11.59; H28 6.14 8.09 12.05; H29 7.70 7.65 12.71"}, {"state": "H₂O", "formula": "H₂O", "bonded_neighbours_Å": {"H1": "O2 0.96"}, "bader_charges_e": {"H1": 0.57, "O2": -1.14}}]}, "run_times": ["r²SCAN+rVV10 relaxation in our DFT code, with the learned potential PET-MAD choosing the steps, 12 runs (96 to 126 atoms): 30 to 263 s each on 16 vCPUs (AMD EPYC, AMD EPYC 9755, Intel Xeon).", "r²SCAN+rVV10 single point in our DFT code, with a search for lower electronic states, 12 runs (96 to 126 atoms): 42 to 175 s each on 16 vCPUs (AMD EPYC, AMD EPYC 9755, Intel Xeon).", "search for low forms with the learned potential PET-MAD and D3(BJ), 8 runs (97 to 126 atoms): 1,052 to 3,769 s each on 16 vCPUs (AMD EPYC, Intel Xeon).", "search for low forms with the learned potential PET-MAD and D3(BJ) (96 atoms): 1,757 s on 32 vCPUs (AMD EPYC).", "rev-vdW-DF2 single point in our DFT code, with a search for lower electronic states, 5 runs (96 to 126 atoms): 24 to 106 s each on 16 vCPUs (AMD EPYC, AMD EPYC 9755).", "RPBE single point in our DFT code, with a search for lower electronic states, 5 runs (96 to 126 atoms): 19 to 68 s each on 16 vCPUs (AMD EPYC, AMD EPYC 9755, Intel Xeon).", "HSE06-D3(BJ) single point in our DFT code, with a search for lower electronic states, 2 runs (96 to 126 atoms): 13 to 22 s each on one H100.", "ωB97M-V single point in our DFT code, with a search for lower electronic states, 3 runs (96 to 97 atoms): 21 to 29 s each on one H200.", "HSE06-D3(BJ) single point in our DFT code, with a search for lower electronic states (111 atoms): 513 s on 16 vCPUs (Intel Xeon).", "ωB97M-V single point in our DFT code, with a search for lower electronic states (111 atoms): 625 s on 16 vCPUs (AMD EPYC).", "ωB97M-V single point in our DFT code, with a search for lower electronic states (126 atoms): 31 s on one H100.", "search for a molecule's low forms with the learned potential OrbMol-v2, 3 runs (3 to 29 atoms): 8 to 202 s each on 8 vCPUs (AMD EPYC).", "r²SCAN+rVV10 relaxation of a molecule in our DFT code, with the learned potential OrbMol-v2 choosing the steps, 3 runs (3 to 29 atoms): 14 to 48 s each on 16 vCPUs (AMD EPYC).", "r²SCAN+rVV10 single point of a molecule in our DFT code, with a search for lower electronic states, 2 runs (3 to 15 atoms): 32 to 48 s each on 8 vCPUs (AMD EPYC).", "rev-vdW-DF2 single point of a molecule in our DFT code, with a search for lower electronic states, 2 runs (3 to 15 atoms): 18 to 30 s each on 8 vCPUs (AMD EPYC).", "RPBE single point of a molecule in our DFT code, with a search for lower electronic states, 2 runs (3 to 15 atoms): 11 to 18 s each on 8 vCPUs (AMD EPYC).", "HSE06-D3(BJ) single point of a molecule in our DFT code, with a search for lower electronic states (15 atoms): 13 s on one H200.", "ωB97M-V single point of a molecule in our DFT code, with a search for lower electronic states (15 atoms): 21 s on one H200.", "HSE06-D3(BJ) single point in our DFT code, with a search for lower electronic states, 2 runs (97 atoms): 15 to 19 s each on one H200.", "r²SCAN+rVV10 single point of a molecule in our DFT code, with a search for lower electronic states (29 atoms): 71 s on 16 vCPUs (AMD EPYC).", "rev-vdW-DF2 single point of a molecule in our DFT code, with a search for lower electronic states (29 atoms): 34 s on 16 vCPUs (AMD EPYC).", "RPBE single point of a molecule in our DFT code, with a search for lower electronic states (29 atoms): 24 s on 16 vCPUs (AMD EPYC).", "HSE06-D3(BJ) single point of a molecule in our DFT code, with a search for lower electronic states (29 atoms): 93 s on 16 vCPUs (Intel Xeon).", "ωB97M-V single point of a molecule in our DFT code, with a search for lower electronic states (29 atoms): 369 s on 16 vCPUs (Intel Xeon).", "HSE06-D3(BJ) single point of a molecule in our DFT code, with a search for lower electronic states (3 atoms): 20 s on 8 vCPUs (AMD EPYC).", "ωB97M-V single point of a molecule in our DFT code, with a search for lower electronic states (3 atoms): 66 s on 8 vCPUs (AMD EPYC).", "r²SCAN+rVV10 single point of the bulk crystal in our DFT code, with a search for lower electronic states (2 atoms): 5 s on 16 vCPUs (AMD EPYC).", "rev-vdW-DF2 single point of the bulk crystal in our DFT code, with a search for lower electronic states (2 atoms): 4 s on 16 vCPUs (AMD EPYC).", "RPBE single point of the bulk crystal in our DFT code, with a search for lower electronic states (2 atoms): 4 s on 16 vCPUs (AMD EPYC).", "HSE06-D3(BJ) single point of the bulk crystal in our DFT code, with a search for lower electronic states (2 atoms): 14 s on one H200.", "ωB97M-V single point of the bulk crystal in our DFT code, with a search for lower electronic states (2 atoms): 16 s on one H100."]}